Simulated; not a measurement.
{"formula": "NaLiFe2Si4O12", "space_group": "C2", "property": "magnetic ground state among collinear orders", "method": {"name": "r²SCAN+U (U = 2.5 eV on Fe)", "program": "dft", "known_error": "On oxides and halides with a U in our tests, it told rightly whether a magnet has a net moment or is an antiferromagnet in 158 of 184, missed measured ordered moments by 0.3 μB on average, and gave an order to 10 of 11 that really have none. Its competing phases and elements may have used any of our builds. Put on one zero, their energies agreed within 0.13 meV per atom in nine of ten, but about one magnetic run in fifty ended in another state."}, "notes": ["The moments are spins alone, and a site's is that within a sphere whose radius is about 0.4 of its atom's shortest bond.", "A label such as Fe1 counts that element's sites, in the structure's order.", "In our tests on oxides, the gap in r²SCAN with a U missed measured ones by 0.5 eV on average, and was about as often too wide as too narrow."], "caution": "Some of these results are doubtful; see the notes after them.", "values": {"magnetic_order": "antiferromagnetic", "kind_of_order_is_decided_in_this_method": true, "net_moment_μB_per_formula_unit": 0.0, "site_moments_μB": {"Fe1": [4.01, -4.01], "Fe2": [3.98, -3.98], "O1": [0.12, -0.12], "O2": [0.13, -0.13], "O3": [0.1, -0.1], "O4": [0.11, -0.11]}, "list_of_orders": [{"order": "the ground state's order (spins opposed in none of the Fe1–Fe2 pairs at 3.20 Å and all at 5.38 Å)", "energy_meV_per_magnetic_atom": -7.3}, {"order": "spins opposed in half of the Fe1–Fe2 pairs at 3.20 Å and half at 5.38 Å", "energy_meV_per_magnetic_atom": -6.0}, {"order": "spins opposed in half of the Fe1–Fe2 pairs at 3.20 Å and all at 5.38 Å", "energy_meV_per_magnetic_atom": -5.5}, {"order": "spins opposed in all of the Fe1–Fe2 pairs at 3.20 Å and none at 5.38 Å", "energy_meV_per_magnetic_atom": -4.6}, {"order": "parallel spins", "energy_meV_per_magnetic_atom": 0}]}, "structure": {"cell": {"a": 9.671, "b": 8.758, "c": 5.304, "beta": 108.78}, "sites": [["Na", "2a", 0, -0.0004, 0], ["Li", "2b", 0, 0.4528, 0.5], ["Fe", "2a", 0, 0.6033, 0], ["Fe", "2b", 0, 0.8068, 0.5], ["Si", "4c", 0.2051, 0.2935, 0.9982], ["Si", "4c", 0.2067, 0.1147, 0.5013], ["O", "4c", 0.1147, 0.62, 0.3946], ["O", "4c", 0.1167, 0.7851, 0.8936], ["O", "4c", 0.1335, 0.4595, 0.9232], ["O", "4c", 0.14, 0.9462, 0.4406], ["O", "4c", 0.1461, 0.195, 0.722], ["O", "4c", 0.1462, 0.2101, 0.2208]], "relaxed_in": "r²SCAN+U (U = 2.5 eV on Fe)", "starting_structure": "a calculated one from the Materials Project"}, "ground_state": {"method": "r²SCAN+U", "program": "dft", "energy_above_hull_meV_per_atom": 4}, "notes_on_the_results": {"notes": ["By their coarse meshes of k-points, the list's energies can be several meV off.", "Spins are parallel out to 5.30 Å, and opposed in all of the Fe1–Fe2 pairs at 5.38 Å and in all of the Fe1–Fe1 pairs at 6.52 Å. The spins form alternating (100) layers, 4.6 Å apart.", "This is the lowest state found from 11 collinear starts. The list's distances and energies, per Fe, are from rougher runs with fewer k-points, on the structure relaxed from parallel spins. With the full k-points, and relaxed only where that promised a gain, this state lies 7.3 meV per Fe below parallel spins. Relaxing this order promised next to no gain, so its structure is the one to which the parallel start relaxed. The list leaves out further states, from −4.1 up."]}}